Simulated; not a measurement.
{"formula": "GeTe", "space_group": "R3m", "property": "the elastic constants, and the bulk, shear and Young's moduli, in a hybrid", "method": {"name": "small strains in a hybrid, starting from the crystal as relaxed in r²SCAN0", "program": "dft", "run_in": "r²SCAN0", "as_run": ["The DFT code strained the relaxed crystal in r²SCAN0. Its stresses are corrected for a coarse k-mesh by runs of r²SCAN."], "by_quantity": ["bulk modulus: r²SCAN0, Hill's mean"], "in_general": "The crystal is strained slightly along each independent direction, in the hybrid that relaxed it and its own magnetic order. Each cell's atoms are relaxed on a coarse k-mesh, and r²SCAN's change of stress on a fine one corrects for that, except in a magnetic or correlated insulator, or where a strain nearly closes r²SCAN's gap. The moduli are Hill's means at 0 K. The DFT code relaxes the crystal and each strained cell's atoms, and gives the stresses. Our own scripts combine them and fit the constants."}, "notes": ["The DFT code strained the relaxed crystal in r²SCAN0. Its stresses are corrected for a coarse k-mesh by runs of r²SCAN."], "caution": "Some of these results are doubtful; see the notes after them.", "values": {"bulk_modulus_in_GPa": 32, "shear_modulus_in_GPa": 24, "Young's_modulus_in_GPa": 57}, "structure": {"cell": {"a": 4.153, "c": 11.285}, "sites": [["Ge", "3a", 0, 0, 0], ["Te", "3a", 0, 0, 0.4592]], "relaxed_in": "r²SCAN0", "starting_structure": "a calculated one from the Materials Project"}, "notes_on_the_results": {"notes": ["Elastic constants in GPa (atoms relaxed under strains of about 1%, x along a and y in the plane of a and b): C₁₁ = 93.6, C₁₂ = 21.8, C₁₃ = 19.4, C₃₃ = 27.3, C₄₄ = 29.3, C₁₄ = −18.2.", "A polycrystal, by Hill's mean: bulk modulus 31.7 GPa, shear modulus 23.7 GPa, Young's modulus 56.9 GPa, Poisson's ratio 0.20. The crystal is so anisotropic that the mean is only a rough guide, since Reuss's and Voigt's bounds put the bulk modulus between 26.0 and 37.3 GPa and the shear modulus between 18.3 and 29.2 GPa.", "Held at r²SCAN0's lattice and not its own, and with its atoms relaxed, r²SCAN gives a bulk modulus of 29.8 GPa and a shear modulus of 22.6 GPa."]}, "run_times": {"this_calculation": ["r²SCAN relaxation in a fixed cell for the elastic constants, 5 runs (2 atoms, 1,024 k-points, 4 steps): 9 to 17 s each on 4 vCPUs (AMD EPYC), summing to 71 s.", "r²SCAN0 relaxation in a fixed cell for the elastic constants, 4 runs (2 atoms, 196 k-points): from 9 s to 14 s (both of those: 3 steps) on 16 vCPUs (AMD EPYC), summing to 43 s.", "r²SCAN single point for the elastic constants, 8 runs (2 atoms): from 3 s (196 k-points) to 8 s (1,024 k-points) on 4 vCPUs (AMD EPYC), summing to 43 s.", "Together these used 19 vCPU-minutes."]}}